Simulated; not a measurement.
{"formula": "BaMn2V2O8", "space_group": "R-3", "property": "effective masses", "method": {"name": "r²SCAN+U without spin–orbit coupling or phonons, as the bare bands' conductivity masses, averaged over each edge's carriers at 300 K", "program": "The DFT code and BoltzTraP2 26.3.1"}, "notes": ["A carrier's mass is the harmonic mean over directions.", "The distance to the next band is the least at one k-point, among the states within 0.1 eV of the edge.", "The moments are held in their order, which a real crystal may have lost at 300 K. Another order, even of nearly the same energy, can halve or double a heavy mass.", "Values are capped at 50 mₑ. A heavier mass is only rough, and the interpolation's noise can make it far too light.", "These masses can depend strongly on the U, and with the same U two codes differed by a quarter in one of our tests. Real carriers in such a crystal may hop as small polarons, which are left out.", "Coordinates of k are in the reciprocal axes of the conventional cell.", "The remaining notes are on the crystal's structure and ground state.", "In our tests on oxides of divalent Mn or Ni, the gap in r²SCAN with a U was mostly too narrow, by up to 1.8 eV.", "r²SCAN+U can choose the wrong magnetic order, or give one to a crystal that really has none."], "caution": "Some of these results are doubtful; see the notes after them.", "values": {"electron_mass_mₑ": 6.1, "electron_masses_by_direction_mₑ": {"in the ab plane": 4.8, "along c": 13}, "electron_density_of_states_mass_mₑ": 14, "effective_density_of_conduction_states_at_300_K_per_cm3": 1.4e+21, "conduction_bottom_at": "zone-boundary point k = (0.5, 0, 0.5)", "distance_to_the_next_conduction_band_of_its_spin_eV": 0.1, "hole_mass_mₑ": 4.0, "hole_masses_by_direction_mₑ": {"in the ab plane": 2.6, "along c": "over 50"}, "hole_density_of_states_mass_mₑ": 9.2, "effective_density_of_valence_states_at_300_K_per_cm3": 7e+20, "valence_top_at": "near k = (0.33, 0.34, 0.36)", "distance_to_the_next_valence_band_of_its_spin_eV": 0.24}, "structure": {"cell": {"a": 5.184, "c": 22.312}, "sites": [["Ba", "3a", 0, 0, 0], ["Mn", "6c", 0, 0, 0.1739], ["V", "6c", 0, 0, 0.4211], ["O", "6c", 0, 0, 0.3468], ["O", "18f", -0.003, 0.3548, 0.7781]], "relaxed_in": "r²SCAN+U (U = 1.7 eV on Mn and 1 eV on V)", "starting_structure": "a calculated one from the Open Quantum Materials Database"}, "ground_state": {"method": "r²SCAN+U", "program": "dft", "energy_above_hull_meV_per_atom": 12, "magnetic_order": "antiferromagnetic"}, "notes_on_the_results": {"notes": ["Holes, whose edge lies at a point near k = (0.33, 0.34, 0.36): 2.65 mₑ in the ab plane and 210 along c, with a harmonic mean of 3.95. Their density-of-states mass, with all bands and valleys, is 9.21 mₑ. At the edge's own wavevector, the next band of its spin lies 0.41 eV lower. Among the states within 0.1 eV of the edge, that vertical distance falls to about 0.24 eV.", "The remaining notes are on the crystal's structure and ground state.", "The crystal lies 12 meV per atom above another structure of this formula, a measured one (COD 2002586) in space group I4_1/acd."], "on_the_method": {"known_error": "We have no test on magnets or on bands as narrow as its electrons' and holes', whose masses depend strongly on the functional and the U, and whose real carriers often hop as small polarons."}}, "run_times": {"this_property": ["r²SCAN+U single point with band energies, 5 runs (13 atoms, 196 k-points, spin-polarised): from 10 s (bands at 1 k-point) to 51 s (bands at 320 k-points) on 16 vCPUs (AMD EPYC), summing to 2.8 min.", "BoltzTraP2, band interpolation and Boltzmann transport (13 atoms, 12 bands, 294 irreducible k-points): 7 s on 4 vCPUs (AMD EPYC).", "Together these used 46 vCPU-minutes."]}}